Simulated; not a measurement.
{"formula": "AuSe", "space_group": "C2/m", "property": "phonon-limited electrical resistivity", "method": {"name": "An attempt at harmonic phonons and their coupling to the electrons by linear response in r²SCAN, without spin–orbit coupling", "program": "dft", "known_error": "In our tests it gave 0.35 to 1.6 times the measured resistivities of 37 compounds, and typically 0.85 times."}, "notes": ["The run wasn't on the structure given, but on the one to which it relaxes again in r²SCAN without dispersion forces."], "caution": "The crystal's structure or ground state is in some doubt; see the notes after the results.", "structure": {"cell": {"a": 8.332, "b": 3.685, "c": 6.345, "beta": 105.82}, "sites": [["Au", "2a", 0, 0, 0], ["Au", "2d", 0, 0.5, 0.5], ["Se", "4i", 0.1594, 0, 0.7312]], "relaxed_in": "r²SCAN+rVV10", "starting_structure": "a measured one from the Crystallography Open Database"}, "values": {"resistivity_300K_microohm_cm": null}, "ground_state": {"method": "r²SCAN+rVV10", "program": "dft", "energy_above_hull_meV_per_atom": 0, "magnetic_order": "none"}, "notes_on_the_results": {"notes": ["No value is given. On its mesh of k-points, and without spin–orbit coupling, r²SCAN gives it a gap of about 0.3 eV, so the linear response wasn't started. The crystal may be a semiconductor, or a semimetal whose small pockets that mesh misses.", "The remaining notes are on the crystal's structure and ground state.", "The ground state's bands, in r²SCAN+rVV10, touch or overlap only slightly, and that functional can close a real gap."]}, "run_times": {"this_property": ["r²SCAN single point, 2 runs (4 atoms): 6 s (98 k-points) and 9 s (400 k-points) on 4 vCPUs (AMD EPYC).", "r²SCAN relaxation (4 atoms, 200 k-points, 7 steps): 15 s on 4 vCPUs (AMD EPYC).", "r²SCAN relaxation (4 atoms, 400 k-points, 5 steps): 10 s on 16 vCPUs (AMD EPYC).", "Together these used 4.7 vCPU-minutes."]}}